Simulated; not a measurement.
{"formula": "Rh4Zn3Ga", "space_group": "I4/mmm", "property": "orbital make-up of the electronic states", "method": {"name": "r²SCAN, with Löwdin's projections of the states", "program": "our DFT code", "known_error": "In our tests on 61 crystals, our DFT code and VASP agreed within 0.05 eV on a centre and 1 point on a share nine times in ten, but another choice of orbitals often changes a share by 10 to 60% of itself, and typically moves a centre by 0.1 eV, or by 0.3 for an early metal's d and 0.7 for a metal's p."}, "notes": ["Our DFT code projects the states on free atoms' orbitals, made orthogonal by Löwdin's method, and our own script averages over energy, so counts and shares are approximate.", "A shell's centre is the mean energy of the middle 80% of its filled states, over all its element's atoms, and its marks are the means around their 10% and 90% points. Its count includes its share of the bonds, so a formally empty shell has one too.", "In our tests against measurement (in arXiv:1505.05245 and arXiv:2007.11150), r²SCAN put the d states of Zn and Cd 1.6 to 3.2 eV too high.", "Energies are from the Fermi level, and states are counted down to −12 eV, or −17 for Zn 3d, Ga 4s and Ga 4p. A shell may have gaps between its marks, so its centre is a mean and needn't be a level. Weight in a distant band can pull a mark far out, and the centre too.", "Densities of states are of both spins, and are converged to about 5%, except beside narrow peaks and in dips. Those at the Fermi level are averaged over about 0.1 eV, so beside a steep edge they take in its tail.", "The rest of the states lies in shells that aren't named, such as most elements' outer s, or in no orbital, as between the atoms. Most metals' empty p shells aren't projected on, so their neighbours' counts and shares take in part of that weight."], "structure": {"cell": {"a": 4.222, "c": 11.947}, "sites": [["Rh", "8g", 0, 0.5, 0.1238], ["Zn", "2a", 0, 0, 0], ["Zn", "4e", 0, 0, 0.2483], ["Ga", "2b", 0, 0, 0.5]], "relaxed_in": "r²SCAN", "starting_structure": "a calculated one from the Alexandria database"}, "values": {"filled_shells": {"Rh 4d": {"electrons_per_atom": 8.6, "centre_eV": -2.13, "lower_mark_eV": -4.8, "upper_mark_eV": -0.6}, "Zn 3d": {"electrons_per_atom": 10.0, "centre_eV": -6.84, "lower_mark_eV": -7.2, "upper_mark_eV": -5.9}, "Ga 4s": {"electrons_per_atom": 1.2, "centre_eV": -7.21, "lower_mark_eV": -9.0, "upper_mark_eV": -3.2}, "Ga 4p": {"electrons_per_atom": 2.4, "centre_eV": -3.87, "lower_mark_eV": -6.9, "upper_mark_eV": -1.1}}, "states_at_the_fermi_level_per_eV_per_atom": 0.37, "mean_states_per_eV_per_atom_in_ranges_from_the_fermi_level": {"−1.5 to 0 eV": 1.18, "−0.3 to 0 eV": 0.39, "0 to 0.3 eV": 0.34, "0 to 1.5 eV": 0.22}, "shares_at_the_fermi_level_percent": {"Rh 4d": 73, "Ga 4p": 6, "Zn 3d": 2, "Ga 4s": 2, "the rest": 17}, "states_at_the_fermi_level_per_eV_per_atom_of_its_element": {"Rh 4d": 0.55, "Zn 3d": 0.02, "Ga 4s": 0.047, "Ga 4p": 0.19}}, "ground_state": {"method": "r²SCAN", "program": "our DFT code", "energy_above_hull_meV_per_atom": 0, "magnetic_order": "none"}, "notes_on_the_results": {"notes": ["Within 1.5 eV of the Fermi level the density of states, per eV and atom and averaged over about 0.1 eV, is highest (1.77) at −0.80 eV. It stays above half of that from −2.12 to −0.38 eV, which reaches beyond those 1.5 eV. Within 1.5 eV of the Fermi level it is lowest (0.13) at +0.85 eV."]}, "run_times": {"this_property": ["Our DFT code, r²SCAN single point with density of states (8 atoms, 9×9×9 k-mesh, 17×17×17 k-mesh for the density of states): 17 s on 16 vCPUs (AMD EPYC)."]}}